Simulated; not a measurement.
{"series": "RuCl2(CO)* → RuCl2* + CO*, on the clean faces of conductors", "what_changes": "the face", "about": "These values are gathered from the members' own records, and the series may have further members that aren't given here. A pair of members is compared in the methods that have both. The methods disagree on it if two put it in opposite orders, each by more than any stated margin, and it's otherwise too close to tell if one is within that margin. Signs are counted likewise. A percentage is null where the mean size is within the margin. Agreement between methods doesn't show that they're right.", "quantities": [{"quantity": "the reaction's energy, in eV", "methods_and_checks": ["Plane-wave PAW DFT. rev-vdW-DF2 made the structures and vibrations, from starts that learned potentials proposed, and r²SCAN+rVV10, optB88-vdW and RPBE are single points on those structures. optB88-vdW is close kin to rev-vdW-DF2, so their agreement shows little, and RPBE has no dispersion, so it binds large fragments too weakly. A star marks what is adsorbed. Each fragment is alone in its cell on a clean face, where a film that grows is crowded and rough. Energies are electronic, with no zero-point energy unless they say so. Against 9 binding energies of H, O and small molecules on Ru, Rh and Ir, derived from measurements, the mean absolute error was 0.33 eV (29% of the mean size) in rev-vdW-DF2, 0.49 (43%) in r²SCAN+rVV10, 0.33 (29%) in optB88-vdW and 0.29 (25%) in RPBE. In rev-vdW-DF2, all of them were too strong. RPBE's error is mostly that of NH₃ and two alkanes, which it binds too weakly or not at all. In rev-vdW-DF2, 7 differences between them of over 0.2 eV (0.61 on average) were 25% off, and 100% had the right sign. So rev-vdW-DF2 missed our pass mark (0.2 eV and 25%, with differences under 50% off and 85% right in sign). Trends between faces are barely tested. No measured case had a halogen, a precursor or a large ligand, or was on Mo or a compound. In all 26 whole reactions that were checked against tabulated enthalpies (of metal halides, carbonyls and RuO₄), all four methods put the way from the gaseous precursor to the film too far uphill, by a mean 1.6 to 1.9 eV a molecule (47% to 57% of the mean size). Their spread doesn't show this error, and how it's shared among the steps is unknown."], "members": [{"member": "CsCl-type RuSi(110)", "rev-vdW-DF2": -0.17, "r²SCAN+rVV10": -0.16, "optB88-vdW": -0.18, "RPBE": -0.16}, {"member": "Ru(0001)", "rev-vdW-DF2": -0.4, "r²SCAN+rVV10": -0.45, "optB88-vdW": -0.48, "RPBE": -0.68}, {"member": "RuAl(100)", "rev-vdW-DF2": 1.6, "r²SCAN+rVV10": 1.73, "optB88-vdW": 1.59, "RPBE": 1.31}, {"member": "RuAl(110)", "rev-vdW-DF2": -0.17, "r²SCAN+rVV10": -0.09, "optB88-vdW": -0.24, "RPBE": -0.5}], "agreement": {"margin": 0.05, "all methods but RPBE": {"on_each_member's_sign": {"agree": 4, "disagree": 0}, "on_each_pair's_order": {"agree": 5, "disagree": 1}}, "all methods": {"on_each_member's_sign": {"agree": 4, "disagree": 0}, "on_each_pair's_order": {"agree": 5, "disagree": 1}}, "r²SCAN+rVV10 against rev-vdW-DF2": {"on_each_member's_sign": {"agree": 4, "disagree": 0}, "on_each_pair's_order": {"agree": 5, "disagree": 0, "too_close_to_tell": 1}, "mean_difference": 0.0425, "mean_absolute_difference_as_percent_of_the_mean_size": 11.5, "mean_absolute_difference_in_changes_between_members_as_percent_of_their_mean_size": 10.2}, "optB88-vdW against rev-vdW-DF2": {"on_each_member's_sign": {"agree": 4, "disagree": 0}, "on_each_pair's_order": {"agree": 5, "disagree": 0, "too_close_to_tell": 1}, "mean_difference": -0.0425, "mean_absolute_difference_as_percent_of_the_mean_size": 7.3, "mean_absolute_difference_in_changes_between_members_as_percent_of_their_mean_size": 4.5}, "RPBE against rev-vdW-DF2": {"on_each_member's_sign": {"agree": 4, "disagree": 0}, "on_each_pair's_order": {"agree": 5, "disagree": 0, "too_close_to_tell": 1}, "mean_difference": -0.223, "mean_absolute_difference_as_percent_of_the_mean_size": 38.9, "mean_absolute_difference_in_changes_between_members_as_percent_of_their_mean_size": 17.2}}}, {"quantity": "the barrier, as the rise from the reactants to the highest of them, the top and the products, in eV", "methods_and_checks": ["Plane-wave PAW DFT. rev-vdW-DF2 made the structures and vibrations, from starts that learned potentials proposed, and r²SCAN+rVV10, optB88-vdW and RPBE are single points on those structures. optB88-vdW is close kin to rev-vdW-DF2, so their agreement shows little, and RPBE has no dispersion, so it binds large fragments too weakly. A star marks what is adsorbed. Each fragment is alone in its cell on a clean face, where a film that grows is crowded and rough. Energies are electronic, with no zero-point energy unless they say so. Against 15 barriers of small molecules on Ru, Rh, Ir and NiAl, derived from measurements (three are those of functionals that match molecular beams, one of them RPBE), the mean absolute error was 0.41 eV (46% of the mean size) in rev-vdW-DF2, 0.50 (55%) in r²SCAN+rVV10, 0.35 (39%) in optB88-vdW and 0.16 (18%) in RPBE. On average rev-vdW-DF2 put the 7 from the gas 0.56 eV (77%) too low, the 5 splittings on the surface 0.29 eV (31%) too low and the 3 recombinations 0.28 eV (22%) too high. In rev-vdW-DF2, 29 differences between them of over 0.2 eV (0.87 on average) were 58% off, and 86% had the right sign. So rev-vdW-DF2 missed our pass mark (0.2 eV and 25%, with differences under 50% off and 85% right in sign). RPBE met it. Trends between faces are barely tested. No measured case had a halogen, a precursor or a large ligand, or was on Mo or a silicide. In all 26 whole reactions that were checked against tabulated enthalpies (of metal halides, carbonyls and RuO₄), all four methods put the way from the gaseous precursor to the film too far uphill, by a mean 1.6 to 1.9 eV a molecule (47% to 57% of the mean size). Their spread doesn't show this error, and how it's shared among the steps is unknown."], "members": [{"member": "CsCl-type RuSi(110)", "rev-vdW-DF2": 0.99, "r²SCAN+rVV10": 1.16, "optB88-vdW": 0.99, "RPBE": 1.12}, {"member": "Ru(0001)", "rev-vdW-DF2": 0.15, "r²SCAN+rVV10": 0.12, "optB88-vdW": 0.1, "RPBE": 0.0}, {"member": "RuAl(100)", "note": "On a rigid slab the saddle has no imaginary mode, so its lowest one is left out of the rates.", "rev-vdW-DF2": 2.07, "r²SCAN+rVV10": 2.21, "optB88-vdW": 2.04, "RPBE": 1.95}, {"member": "RuAl(110)", "note": "The saddle's mode hardly changes the reacting Ru–C distance, so it's mainly another motion, such as a turn, a slide or an approach to the slab. On a rigid slab the saddle has no imaginary mode, so its lowest one is left out of the rates.", "rev-vdW-DF2": 0.34, "r²SCAN+rVV10": 0.32, "optB88-vdW": 0.33, "RPBE": 0.23}], "agreement": {"margin": 0.05, "all methods but RPBE": {"on_each_member's_sign": {"agree": 4, "disagree": 0}, "on_each_pair's_order": {"agree": 6, "disagree": 0}}, "all methods": {"on_each_member's_sign": {"agree": 3, "disagree": 0, "too_close_to_tell": 1}, "on_each_pair's_order": {"agree": 6, "disagree": 0}}, "r²SCAN+rVV10 against rev-vdW-DF2": {"on_each_member's_sign": {"agree": 4, "disagree": 0}, "on_each_pair's_order": {"agree": 6, "disagree": 0}, "mean_difference": 0.065, "mean_absolute_difference_as_percent_of_the_mean_size": 10.1, "mean_absolute_difference_in_changes_between_members_as_percent_of_their_mean_size": 11.9}, "optB88-vdW against rev-vdW-DF2": {"on_each_member's_sign": {"agree": 4, "disagree": 0}, "on_each_pair's_order": {"agree": 6, "disagree": 0}, "mean_difference": -0.0225, "mean_absolute_difference_as_percent_of_the_mean_size": 2.5, "mean_absolute_difference_in_changes_between_members_as_percent_of_their_mean_size": 2.7}, "RPBE against rev-vdW-DF2": {"on_each_member's_sign": {"agree": 3, "disagree": 0, "too_close_to_tell": 1}, "on_each_pair's_order": {"agree": 6, "disagree": 0}, "mean_difference": -0.0625, "mean_absolute_difference_as_percent_of_the_mean_size": 14.4, "mean_absolute_difference_in_changes_between_members_as_percent_of_their_mean_size": 13.3}}}]}